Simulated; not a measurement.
{"formula": "C24H20CdN10O6", "space_group": "P-1", "property": "Bader charges", "method": {"name": "r²SCAN+rVV10, with Bader's analysis of the density", "program": "our DFT code", "known_error": "In our tests on over 100 crystals, our DFT code's and VASP's mean charges of an element differed by 0.01 e in the median, and by about 0.3 e at most, in perchlorates, where our DFT code's match a calculation with all the electrons."}, "notes": ["Sites are numbered by element in the order of the structure's list, and are given only where an element's atoms differ by 0.05 e or more.", "A Bader charge is not an oxidation state: in a salt it's usually smaller, and in an alloy it also counts how the atoms share the space.", "Our own script averages the atoms' charges, and gives any maximum of the density on a bond between two like atoms of a non-metal or metalloid to those atoms.", "The remaining notes are on the crystal's structure and ground state.", "In a crystal of molecules, the gap in r²SCAN+rVV10 was typically 35 to 45% narrower than by G₀W₀ in our tests."], "caution": "The crystal's structure or ground state is in some doubt; see the notes after the results.", "values": {"mean_charges_e": {"Cd": 1.43, "C": 0.44, "O": -0.85, "N": -1.16, "H": 0.24}, "charges_of_unlike_sites_e": {"C1": 0.4, "C2": 0.41, "C3": 0.0, "C4": 0.01, "C5": 0.01, "C6": 0.41, "C7": 1.76, "C8": 0.41, "C9": 1.8, "C10": 0.02, "C11": 0.01, "C12": 0.01, "O1": -1.26, "O2": -0.66, "O3": -0.64, "N1": -0.73, "N2": -1.38, "N3": -1.41, "N4": -0.71, "N5": -1.55, "H1": 0.18, "H2": 0.64, "H3": 0.63, "H4": 0.15, "H5": 0.17, "H6": 0.11, "H7": 0.12, "H8": 0.1, "H9": 0.15, "H10": 0.11}, "mean_basin_volumes_Å3": {"Cd": 14.6, "C": 9.7, "O": 16.4, "N": 15.4, "H": 4.5}}, "structure": {"cell": {"a": 7.708, "b": 8.693, "c": 9.647, "alpha": 70.61, "beta": 80.14, "gamma": 77.19}, "sites": [["Cd", "1a", 0, 0, 0], ["C", "2i", 0.1, 0.6736, 0.4401], ["C", "2i", 0.1221, 0.5883, 0.2296], ["C", "2i", 0.2223, 0.5363, 0.503], ["C", "2i", 0.2456, 0.4513, 0.2886], ["C", "2i", 0.3027, 0.4225, 0.4267], ["C", "2i", 0.2973, 0.9174, 0.5604], ["C", "2i", 0.3362, 0.408, 0.9378], ["C", "2i", 0.399, 0.9164, 0.3164], ["C", "2i", 0.4276, 0.8104, -0.0019], ["C", "2i", 0.442, 0.2809, 0.4848], ["C", "2i", 0.4344, 0.7899, 0.6114], ["C", "2i", 0.4633, 0.2122, 0.6356], ["O", "2i", 0.019, 0.1992, 0.1054], ["O", "2i", 0.0594, 0.1664, 0.756], ["O", "2i", 0.1485, 0.0992, 0.3671], ["N", "2i", 0.0544, 0.7006, 0.3031], ["N", "2i", 0.2447, 0.5258, 0.8696], ["N", "2i", 0.2955, 0.9065, 0.0044], ["N", "2i", 0.2794, 0.9793, 0.4135], ["N", "2i", 0.4221, 0.2787, 0.0273], ["H", "2i", 0.0323, 0.7663, 0.4929], ["H", "2i", 0.079, 0.1556, 0.1969], ["H", "2i", 0.0798, 0.7138, 0.8782], ["H", "2i", 0.0689, 0.6144, 0.1259], ["H", "2i", 0.1973, 0.976, 0.6295], ["H", "2i", 0.2551, 0.5221, 0.612], ["H", "2i", 0.2929, 0.3633, 0.2275], ["H", "2i", 0.3688, 0.2544, 0.7179], ["H", "2i", 0.3752, 0.9749, 0.202], ["H", "2i", 0.4398, 0.7419, 0.7296]], "relaxed_in": "r²SCAN+rVV10", "starting_structure": "a measured one from the Crystallography Open Database"}, "ground_state": {"method": "r²SCAN+rVV10", "program": "our DFT code", "energy_above_hull_meV_per_atom": 342, "magnetic_order": "none"}, "notes_on_the_results": {"notes": ["The remaining notes are on the crystal's structure and ground state.", "Its volume ends 6% smaller and its cell's a ends 6% shorter than in the measured structure from which it began. The calculation leaves out thermal and zero-point expansion."]}, "run_times": {"this_property": ["Our DFT code, r²SCAN+rVV10 single point with Bader charges (61 atoms, 80 k-points): 44 s on 16 vCPUs (AMD EPYC)."]}}